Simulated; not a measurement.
{"material": "amorphous SiO₂/largely crystalline HfO₂ with an oxide layer of Lu, at 3.6×10¹⁴ cations/cm²", "family": "thinner and thicker dipole layers between amorphous silica and largely crystalline hafnia", "design": {"dopant": "Lu", "codopant": null, "share": 50, "cations": 4}, "added_cations_1e14_per_cm2": {"Lu": 3.63}, "method": "Learned potentials made this structure. NEP89 quenched the two films, and PET-MAD relaxed them, and then, with every mass set to 25 u, melted the middle of the stack at 5000 K, held it at 3200 K for 4.5 ps, cooled it to 1400 K in 9 ps and then to 100 K, and relaxed it. r²SCAN at 500 eV (PAW, Γ point, dipole correction) then relaxed it for up to 12 steps, towards 0.12 eV/Å. Atoms tagged 0 stayed where the potentials put them, and those tagged 2 moved as one body. The undoped stacks' and crystalline oxides' values were calculated beforehand in the DFT code, with the same PAW files. A threshold shift is the vacuum step of a blank, which is the same stack with a layer of HfO₂, less this stack's. The blank's layer has as many cations as this one. What HSE06 adds to the blank is taken from a blank with eight. No cell was tested for whether bonds still join the silica to the hafnia.", "check_against_measurements": "At this dose the method failed its check. With La, Al and Y, mean shifts from the blank were 0.165 V off, where predicting no shift gives 0.166, though the three came out in the measured order. From the stack with no layer, which wasn't the check's zero, they were 0.05 V off. The measured values were interpolated or scaled from other doses, and the other elements and quantities are unchecked at this one. No measured shift was compared for Lu.", "limits": "There is no silicon channel, gate metal or fixed charge, and the layer was put at the interface by hand. The potentials have no explicit long-range electrostatics. PET-MAD's energies favour large dipoles more than r²SCAN's do, so it probably exaggerates differences between layers. The slab's free faces can set its gap. The melt's height is fixed by an assumed volume for each oxide, which the added thickness mostly repeats.", "note": "This is one small glass. Its step scatters from glass to glass by 0.6 to 1.2 V, depending on the layer, so only the mean of many is a prediction. A state's shares are as the DFT code divides it among the atoms, and another division would give other shares.", "zero_of_the_shifts": "The blank only adds HfO₂ to HfO₂, which should shift nothing, yet its vacuum step lies 0.21 ± 0.05 V from that of the stack with no layer, for an unknown cause. So the zero of these shifts is unsure by about that much, and those from the blank were mostly more negative than the measured ones. This layer's mean shift is negative from the blank and positive from the stack with no layer, so the calculation doesn't show which way it moves a threshold.", "threshold_shift_of_all_cells_V": {"mean": -0.047, "standard_error": 0.087, "cells": 128, "mean_from_the_stack_with_no_layer": 0.166}, "r2SCAN": {"vacuum_step_hafnia_less_silica_eV": -0.985, "slab_gap_eV": 4.081, "highest_filled_state_shares": {"O": 0.92, "Si": 0.04, "Hf": 0.02, "Lu": 0.03}, "lowest_empty_state_shares": {"O": 0.41, "Si": 0.0, "Hf": 0.58, "Lu": 0.01}, "threshold_shift_V": 0.326, "largest_force_left_eV_per_angstrom": 0.12, "dopants": {"Lu": {"effective_coordination_number": 4.51, "oxygen_bond_angstrom": 2.151, "share_of_its_oxygens_on_Si": 0.61, "share_of_its_oxygens_on_Hf": 0.5}}, "Si_O_Si_bridges": 43, "oxygens_on_one_Si": 10, "O_O_bonds": 0}, "structure_from_the_learned_potentials": {"cell_angstrom": [10.5, 10.5, 28.0], "elements": "O O Si O O Si O O O O Si Si O Si O O Si Si Si O Si O O O Si Si O O O O Si Si O O O O Si O O O O O Si O Si Si O Si O O O O Si O O O O O O O O Si O Si Si Si O O Si O O O O O Hf O O O O O O Hf Hf Hf Hf O Hf Hf O O O O O O O Hf O Hf O O O O O O Hf O Hf Hf O O Hf O Hf O O O O O Hf Hf Hf O O Hf O O O Hf O O O Hf Hf O O Hf O O O O Hf Hf O O Lu O O Lu O O O Lu Lu O", "tags": "1001110011011110011100101001010001101000000101000011000101100111111101012112212121111221111122222121122112221122212211111111222211122122121122221111111111", "positions_angstrom": [[10.13, 5.595, 11.131], [4.109, 6.675, 7.485], [1.584, 4.051, 8.008], [9.388, 9.534, 12.296], [7.271, 5.176, 11.101], [0.835, 6.641, 11.71], [2.352, 7.379, 5.732], [8.678, 5.124, 7.625], [3.209, 1.949, 10.091], [8.857, 3.673, 9.726], [1.629, 8.667, 6.452], [8.827, 4.61, 11.063], [0.643, 0.782, 13.345], [1.21, 8.992, 9.551], [6.116, 9.705, 12.657], [1.655, 8.47, 8.079], [7.398, 9.168, 8.541], [5.943, 7.401, 14.407], [9.143, 10.115, 10.778], [2.43, 3.29, 12.033], [3.836, 0.393, 6.31], [2.869, 3.189, 7.54], [4.545, 6.971, 13.643], [0.127, 3.354, 7.844], [3.86, 7.057, 12.171], [7.943, 5.652, 6.261], [7.91, 9.407, 5.441], [10.341, 9.834, 9.719], [6.96, 10.434, 7.621], [1.046, 7.727, 10.5], [5.672, 6.67, 7.905], [6.789, 10.482, 6.0], [5.194, 10.15, 5.76], [2.312, 10.166, 9.948], [3.666, 8.65, 11.886], [5.534, 3.272, 6.666], [9.776, 0.03, 13.605], [0.074, 8.82, 5.964], [6.182, 8.06, 8.6], [6.534, 6.389, 6.574], [7.602, 4.289, 5.389], [2.514, 9.981, 6.058], [3.943, 3.288, 6.311], [4.856, 10.366, 10.314], [9.007, 8.393, 6.167], [4.745, 9.885, 11.903], [3.984, 0.674, 7.916], [2.973, 6.073, 6.479], [8.116, 2.613, 7.292], [3.692, 1.853, 5.556], [8.534, 1.153, 13.563], [2.036, 4.271, 9.584], [9.042, 3.619, 8.14], [3.614, 4.779, 5.657], [7.008, 1.477, 5.356], [4.986, 6.543, 11.108], [8.846, 6.849, 5.614], [2.449, 6.247, 11.962], [8.938, 3.542, 12.301], [8.65, 8.45, 7.765], [5.913, 5.393, 8.873], [3.656, 0.518, 9.471], [9.133, 1.225, 10.99], [8.307, 2.047, 12.141], [3.103, 3.549, 10.607], [5.745, 5.259, 10.49], [0.275, 7.185, 13.075], [4.65, 4.058, 10.66], [7.038, 2.917, 6.126], [7.814, 9.564, 10.04], [1.665, 5.462, 7.23], [4.045, 0.649, 12.747], [0.387, 5.931, 22.638], [5.726, 8.703, 15.39], [2.383, 4.211, 18.514], [8.028, 7.672, 20.629], [5.307, 0.677, 20.824], [6.74, 2.008, 11.921], [8.072, 2.42, 22.583], [3.877, 9.518, 18.939], [0.382, 2.431, 22.643], [4.985, 9.529, 17.09], [2.445, 7.689, 18.477], [10.329, 5.966, 17.097], [7.661, 4.126, 18.574], [0.38, 9.434, 22.644], [6.78, 4.172, 22.211], [7.849, 7.662, 18.543], [9.136, 9.431, 18.929], [3.763, 0.721, 16.909], [7.301, 7.362, 13.577], [6.654, 6.054, 18.47], [8.028, 4.17, 20.625], [8.072, 9.417, 22.589], [5.307, 4.177, 20.821], [1.53, 7.682, 22.215], [0.057, 0.679, 20.827], [2.444, 0.653, 18.489], [2.778, 7.688, 20.628], [3.704, 4.009, 17.009], [6.268, 4.054, 17.011], [8.028, 0.669, 20.631], [5.307, 7.68, 20.823], [1.0, 0.738, 16.923], [5.054, 2.393, 17.393], [0.055, 7.682, 20.828], [4.192, 2.428, 21.11], [6.778, 7.672, 22.214], [9.016, 0.74, 17.055], [8.736, 3.766, 16.892], [1.528, 0.682, 22.218], [8.077, 5.916, 22.584], [9.443, 2.426, 21.112], [9.132, 2.46, 19.025], [5.631, 2.425, 22.638], [2.823, 9.433, 22.588], [0.831, 4.153, 16.978], [3.886, 2.351, 19.004], [10.352, 2.379, 17.403], [10.321, 9.503, 17.127], [7.477, 4.484, 15.375], [1.345, 2.42, 18.803], [3.864, 7.741, 17.055], [7.653, 0.619, 18.461], [2.778, 4.18, 20.625], [2.828, 5.932, 22.579], [2.825, 2.435, 22.586], [9.445, 5.926, 21.112], [0.922, 7.678, 16.821], [8.894, 7.807, 16.856], [3.807, 5.887, 19.015], [9.441, 9.429, 21.115], [6.776, 0.672, 22.215], [6.578, 9.229, 18.36], [5.634, 5.926, 22.635], [4.195, 5.929, 21.106], [9.17, 5.862, 18.828], [0.057, 4.177, 20.827], [1.341, 5.969, 18.63], [1.321, 9.421, 18.621], [1.532, 4.179, 22.213], [4.19, 9.429, 21.113], [5.63, 9.425, 22.641], [2.778, 0.686, 20.631], [4.914, 5.822, 17.185], [6.245, 0.765, 16.894], [6.172, 6.079, 15.424], [9.196, 7.566, 14.313], [9.256, 5.665, 15.307], [6.599, 3.0, 14.57], [9.772, 9.602, 14.938], [2.162, 1.274, 12.094], [6.106, 1.132, 13.642], [6.573, 2.381, 18.833]]}, "structure_after_r2SCAN": {"cell_angstrom": [10.5, 10.5, 28.0], "elements": "O O Si O O Si O O O O Si Si O Si O O Si Si Si O Si O O O Si Si O O O O Si Si O O O O Si O O O O O Si O Si Si O Si O O O O Si O O O O O O O O Si O Si Si Si O O Si O O O O O Hf O O O O O O Hf Hf Hf Hf O Hf Hf O O O O O O O Hf O Hf O O O O O O Hf O Hf Hf O O Hf O Hf O O O O O Hf Hf Hf O O Hf O O O Hf O O O Hf Hf O O Hf O O O O Hf Hf O O Lu O O Lu O O O Lu Lu O", "tags": "1001110011011110011100101001010001101000000101000011000101100111111101012112212121111221111122222121122112221122212211111111222211122122121122221111111111", "positions_angstrom": [[10.002, 5.528, 11.038], [4.109, 6.675, 7.485], [1.584, 4.051, 8.008], [9.302, 9.43, 12.223], [7.175, 5.103, 11.116], [0.68, 6.576, 11.623], [2.352, 7.379, 5.732], [8.678, 5.124, 7.625], [3.164, 1.898, 10.094], [8.771, 3.596, 9.708], [1.629, 8.667, 6.452], [8.718, 4.518, 11.044], [0.667, 0.433, 13.399], [1.162, 8.984, 9.532], [6.05, 9.507, 12.625], [1.655, 8.47, 8.079], [7.398, 9.168, 8.541], [5.534, 7.259, 14.381], [9.138, 10.111, 10.743], [2.359, 3.195, 12.041], [3.836, 0.393, 6.31], [2.869, 3.189, 7.54], [4.213, 6.775, 13.541], [0.127, 3.354, 7.844], [3.684, 6.979, 12.035], [7.943, 5.652, 6.261], [7.91, 9.407, 5.441], [10.318, 9.872, 9.657], [6.96, 10.434, 7.621], [0.88, 7.727, 10.468], [5.672, 6.67, 7.905], [6.789, 10.482, 6.0], [5.194, 10.15, 5.76], [2.289, 10.121, 9.947], [3.564, 8.585, 11.804], [5.534, 3.272, 6.666], [9.711, -0.17, 13.575], [0.074, 8.82, 5.964], [6.182, 8.06, 8.6], [6.534, 6.389, 6.574], [7.602, 4.289, 5.389], [2.514, 9.981, 6.058], [3.943, 3.288, 6.311], [4.826, 10.316, 10.303], [9.007, 8.393, 6.167], [4.699, 9.775, 11.863], [3.984, 0.674, 7.916], [2.973, 6.073, 6.479], [8.116, 2.613, 7.292], [3.692, 1.853, 5.556], [8.586, 1.067, 13.606], [1.998, 4.23, 9.594], [9.042, 3.619, 8.14], [3.614, 4.779, 5.657], [7.008, 1.477, 5.356], [4.875, 6.505, 11.032], [8.846, 6.849, 5.614], [2.289, 6.169, 11.793], [8.835, 3.468, 12.289], [8.65, 8.45, 7.765], [5.913, 5.393, 8.873], [3.632, 0.482, 9.468], [9.208, 1.201, 11.047], [8.276, 1.941, 12.182], [3.04, 3.484, 10.622], [5.67, 5.215, 10.471], [0.11, 7.05, 13.014], [4.582, 4.011, 10.653], [7.038, 2.917, 6.126], [7.793, 9.594, 10.027], [1.665, 5.462, 7.23], [4.025, 0.519, 12.764], [-0.532, 5.652, 22.453], [5.171, 8.599, 15.236], [1.573, 3.91, 18.329], [7.109, 7.394, 20.444], [4.388, 0.398, 20.639], [6.739, 1.708, 11.947], [7.153, 2.142, 22.399], [3.028, 9.223, 18.742], [-0.537, 2.153, 22.458], [4.193, 9.286, 16.868], [1.662, 7.41, 18.262], [9.551, 5.659, 17.034], [6.766, 3.88, 18.401], [-0.539, 9.155, 22.459], [5.861, 3.893, 22.026], [7.004, 7.394, 18.355], [8.265, 9.172, 18.756], [2.969, 0.456, 16.761], [6.932, 7.103, 13.625], [5.798, 5.772, 18.31], [7.109, 3.891, 20.441], [7.153, 9.139, 22.405], [4.388, 3.898, 20.636], [0.611, 7.404, 22.03], [-0.862, 0.4, 20.642], [1.618, 0.379, 18.321], [1.859, 7.41, 20.443], [2.9, 3.73, 16.804], [5.494, 3.756, 16.73], [7.109, 0.39, 20.446], [4.388, 7.401, 20.638], [0.196, 0.479, 16.798], [4.228, 2.14, 17.2], [-0.864, 7.403, 20.643], [3.273, 2.149, 20.925], [5.859, 7.394, 22.029], [8.208, 0.458, 16.836], [8.034, 3.728, 16.834], [0.609, 0.403, 22.033], [7.158, 5.638, 22.399], [8.524, 2.148, 20.928], [8.224, 2.147, 18.815], [4.712, 2.146, 22.453], [1.904, 9.155, 22.404], [0.076, 3.851, 16.839], [3.003, 2.107, 18.808], [9.545, 2.116, 17.264], [9.542, 9.215, 17.012], [6.938, 4.431, 15.231], [0.47, 2.138, 18.679], [3.116, 7.497, 16.818], [6.834, 0.378, 18.245], [1.86, 3.901, 20.44], [1.909, 5.653, 22.394], [1.906, 2.156, 22.402], [8.526, 5.647, 20.927], [0.162, 7.379, 16.661], [8.147, 7.509, 16.714], [2.974, 5.623, 18.792], [8.522, 9.15, 20.931], [5.858, 0.393, 22.03], [5.75, 9.0, 18.139], [4.716, 5.647, 22.45], [3.276, 5.65, 20.922], [8.307, 5.636, 18.72], [-0.862, 3.898, 20.642], [0.525, 5.686, 18.496], [0.495, 9.128, 18.472], [0.614, 3.901, 22.028], [3.272, 9.15, 20.929], [4.711, 9.146, 22.457], [1.859, 0.407, 20.447], [4.108, 5.532, 16.952], [5.475, 0.579, 16.584], [5.621, 6.004, 15.466], [8.919, 7.312, 14.174], [8.778, 5.405, 15.103], [6.407, 2.902, 14.312], [9.427, 9.346, 14.84], [2.124, 1.15, 12.131], [6.094, 0.86, 13.764], [5.684, 2.112, 18.644]]}, "run_times": ["melt and quench of 2 cells with the learned potential PET-MAD, 64 runs (154 atoms): 1,735 to 4,875 s each on 4 vCPUs (AMD EPYC, Intel Xeon).", "r²SCAN relaxation, 128 runs (154 atoms): 93 to 988 s each on 16 vCPUs (AMD EPYC, Intel Xeon).", "HSE06 single point, 4 runs (154 atoms): 385 to 633 s each on 16 vCPUs (AMD EPYC, Intel Xeon)."]}